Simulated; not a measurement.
{"formula": "Ba3CaZn8", "space_group": "P3m1", "property": "optical response and colour of a metal", "method": {"name": "r²SCAN", "program": "dft", "known_error": "In our tests on 21 metals, its reflectance near 633 nm missed the measured one by 4 percentage points in the median, but by 19 to 28 in copper, TiN and AuAl₂, and in an earlier test by 38 in VN."}, "notes": ["The spectrum is that of independent particles, without local fields or spin–orbit coupling. The free electrons' damping isn't calculated, but taken as 0.1 eV. The transitions between bands are smeared by 0.1 eV, and their lifetimes, which would smooth peaks and dips, are left out.", "A reflectance is a flat surface's at normal incidence, and the colour is that of its mirror reflection in daylight. They and ε are means over polarisations. The film is free-standing and has that mean ε, and the sunlight is AM1.5G. The sphere is far smaller than the wavelength, and a value for a range is a mean over photon energy. The dip is the lowest clear local minimum from 390 to 750 nm, and its place is only rough.", "The lowest plasmon is taken as the first energy at which ε₁ rises through zero with an ε₂ under 2, or under 5 if that zero is sharp. The strongest peak of energy loss can lie far higher. Over 8 eV ε₁ often grazes zero, so the plasmon can be many eV wide, and another zero could have counted. Its energy hasn't been tested against measurement."], "values": {"unscreened_plasma_energy_of_free_electrons_eV": 3.16, "least_unscreened_plasma_energy_over_polarisations_eV": 2.71, "polarisation_of_plasmon_and_onset": "across c", "lowest_plasmon_eV": 10.22, "interband_onset_eV": null, "reflectance_percent": {"450 nm": 57, "550 nm": 59, "633 nm": 60, "650 nm": 59}, "permittivity_at_633_nm": {"ε1": -2.8, "ε2": 21}, "dip_in_reflectance": {"wavelength_nm": 450, "reflectance_percent": 57}, "interband_ε2": {"0.5 eV": 67, "0.75 eV": 47, "1 eV": 48, "1.25 eV": 35, "1.5 eV": 24, "2 eV": 21, "3 eV": 12, "5 eV": 4.0}, "plasmonic_quality_−ε1/ε2_at_633_nm": 0.14, "colour_CIELAB": {"L*": 82, "a*": -1, "b*": 2, "C*": 2}, "sunlight_absorbed_by_an_opaque_piece_percent": 36, "daylight_through_a_10_nm_film_percent": 23, "width_of_hyperbolic_range_eV": 0.0, "absorption_of_a_small_sphere_in_water_um2_per_um3": {"400 to 700 nm": 17, "700 to 1350 nm": 4.9}, "mean_interband_ε2_from_800_to_2500_nm": 43}, "structure": {"cell": {"a": 6.075, "c": 8.898}, "sites": [["Ba", "1a", 0, 0, 0], ["Ba", "1a", 0, 0, 0.4046], ["Ba", "1b", "1/3", "2/3", 0.5033], ["Ca", "1b", "1/3", "2/3", 0.9125], ["Zn", "1c", "2/3", "1/3", 0.4469], ["Zn", "1c", "2/3", "1/3", 0.9501], ["Zn", "3d", 0.5205, 0.4795, 0.1961], ["Zn", "3d", 0.8111, 0.1889, 0.7042]], "relaxed_in": "r²SCAN", "starting_structure": "a calculated one from the Alexandria database"}, "ground_state": {"method": "r²SCAN", "program": "dft", "energy_above_hull_meV_per_atom": 73, "magnetic_order": "none"}, "notes_on_the_results": {"notes": ["The free electrons' plasma energy is 3.16 eV (3.4 across c and 2.7 along c). The plasmon is given for light polarised across c, where the crystal conducts best. That polarisation's ε₁ first rises through zero at 0.73 eV, but with an ε₂ of 47 that is too damped to count as a plasmon. The lowest zero that is sharp, or has little loss, is the plasmon at 10.22 eV.", "For light polarised across c, the ε₂ of the transitions between bands is already over 1 at 0.3 eV, the lowest energy that is looked at, so no onset is given. A clear window, in which it stays under 1 just above the plasmon, is looked for only where the plasmon lies under 5 eV.", "At 633 nm, by axis, ε is −7.7 + 17i across c and 7.0 + 29i along c. Depending on the polarisation, it reflects 61% across c and 56% along c, a contrast of 5 points.", "The absorption of a small sphere of it in water has no strong, clear peak between 0.5 and 5 eV, but rises to 133 μm² per μm³ by 5 eV. The sphere's plasmon needs ε₁ near −3.5 and a small ε₂.", "From 1.61 eV to 2.04 eV, ε₁ is negative for one polarisation and positive for another, and that is the widest of several such stretches. But to count as hyperbolic it has to be larger in size than ε₂ in both, and no such range is 0.05 eV wide. Within that stretch it comes nearest at 1.84 eV, where ε is −8.8 + 17i across c and 8.2 + 20i along c."]}, "run_times": {"this_property": ["r²SCAN single point with independent-particle optics (12 atoms, 240 k-points, 170 bands, k·p interpolation between the k-points): 3.1 min on 4 vCPUs (Intel Xeon)."]}}